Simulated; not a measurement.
{"formula": "Tl3TeF", "space_group": "Pm-3m", "property": "spin–orbit splittings at the band edges", "method": {"name": "r²SCAN with spin–orbit coupling", "program": "dft", "known_error": "In our tests on 11 semiconductors with no atom heavier than tellurium, r²SCAN's split-off energies were typically 5% under the measured ones (in Carrier and Wei, arXiv:cond-mat/0403409), while its gaps are usually too narrow, and its spin splittings have had only one test against measurement (Sakano et al., arXiv:1205.3005)."}, "notes": ["The bands, and so the gap, were made self-consistent with spin–orbit coupling, with no atom moved.", "The crystal has an inversion, which with time reversal keeps every level twofold, so no band's spins are split.", "The remaining notes are on the crystal's structure and ground state.", "With spin–orbit coupling a gap in r²SCAN+rVV10 is usually too narrow, so it needn't be nearer the real one than the gap without."], "caution": "Some of these results are doubtful; see the notes after them.", "values": {"r²SCAN_gap_without_the_coupling_eV": 0.31, "r²SCAN_gap_with_the_coupling_eV": 0.12, "valence_top_at": "X", "conduction_bottom_at": "M", "valence_spin_splitting_meV": 0, "valence_spin_splitting_coefficient_α_eV_Å": 0, "conduction_spin_splitting_meV": 0, "conduction_spin_splitting_coefficient_α_eV_Å": 0}, "structure": {"cell": {"a": 5.234}, "sites": [["Tl", "3c", 0, 0.5, 0.5], ["Te", "1a", 0, 0, 0], ["F", "1b", 0.5, 0.5, 0.5]], "relaxed_in": "r²SCAN+rVV10", "starting_structure": "a calculated one from the Alexandria database"}, "ground_state": {"method": "r²SCAN+rVV10", "program": "dft", "energy_above_hull_meV_per_atom": 54, "magnetic_order": "none"}, "notes_on_the_results": {"notes": ["In so narrow a gap the coupling may have inverted the bands, which this calculation doesn't check.", "Without the coupling, the valence edge at X has three levels within 1.46 eV. With it, the second pair of levels there lies 1.27 eV lower than the first, and the third 1.84 eV lower. The closest fit to one threefold level has a split-off energy of 744 meV. That doesn't count as a value, since levels so far apart may be unrelated, and fit by chance.", "Without the coupling, the conduction edge isn't a threefold level that lies clear of the other bands, so it gets no split-off energy.", "The remaining notes are on the crystal's structure and ground state.", "In r²SCAN+rVV10, a gap as narrow as this crystal's is often half the real one, or less."]}, "run_times": {"this_property": ["r²SCAN single point, 2 runs (5 atoms): 3 s (54 k-points) and 6 s (256 k-points) on 4 vCPUs (Intel Xeon).", "r²SCAN single point with band energies, 2 runs (5 atoms, 256 k-points): 5 s (bands at 8 k-points) and 6 s (bands at 44 k-points) on 4 vCPUs (Intel Xeon).", "r²SCAN+SOC single point with band energies (5 atoms, 5×5×5 k-mesh, with a search for the band edges over many further k-points): 6 s on 16 vCPUs (Intel Xeon).", "Together these used 2.9 vCPU-minutes."]}}